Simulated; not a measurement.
{"material": "amorphous BeO on monolayer MoS₂", "family": "amorphous insulators on monolayer channels", "design": {"channel": "MoS2", "host": "Be", "guest": null, "share": 0.3, "nitrogen": 0}, "what": "one periodic stack of amorphous BeO and monolayer MoS₂, with two interfaces", "formula": "Be84Mo12H8O88S24", "method": "A stack is periodic, with one perfect trigonal prismatic sheet of 12 formula units between the two faces of a film of the insulator. The film was melted and quenched alone by the learned potential PET-MAD, with every mass set to 25 u, and four hydrogens on each face, which extra anions balance (two H₂O in an oxide). Restraints kept it within 21 Å, the anions apart, and each hydrogen on an anion near its face. That potential, with D3's dispersion, laid the sheet on the film and set the stack's height. Then r²SCAN+rVV10 relaxed its atoms for up to about eight steps at Γ, and r²SCAN at one other k-point lined up the sheet and the film's middle by the potentials at their atoms. The insulator's edges are medians over 6 cells of the glass alone, which PET-MAD quenched and r²SCAN relaxed. They are from PBE0 with 1/ε∞ of exact exchange, in one snapshot of PET-MAD's zero-point and 300 K vibrations. The sheet is cut from the 2H crystal, as r²SCAN+rVV10 relaxes that. Its edges are the free sheet's in HSE06, each moved as spin–orbit coupling moves r²SCAN's. The code is our DFT code, but for the crystal, the spin–orbit shifts and the glass's ε∞, which are VASP's.", "check_against_measurements": {"summary": "This method failed its check, against 20 barriers for holes by photoemission on MoS₂ and WS₂ of one or more layers. A change of insulator was 1.31 eV off (root mean square), where 0.5 was allowed and predicting no change gives 1.28. The values were 1.0 eV off, and the worst, one each of TiO₂ and ZnO, 2.5 eV. Three changes of channel on silica were 0.95 eV off, against 0.57. Six conduction edges by internal photoemission were from 0.4 eV too low to 1.4 eV too high. These figures are from before hydrogen was tethered to the anions in the melt. The channel's gap, which the barrier for electrons subtracts, is unchecked, as are the density, the permittivity and the bonds.", "properties": {}}, "caveats": ["The barriers rest on the dipoles of the film's faces, which the potential and the assumed amount of hydrogen set, and the standard errors leave that out. The potential feels no long-range field, and nothing keeps a film unpolarised. So a stack's barriers are for the film's middle, between faces whose own can differ by 2 eV. An insulator that is grown on a sheet may meet it quite differently, and its screening of the sheet's gap isn't included.", "A stack has a gap if r²SCAN gives it over 0.3 eV at its one k-point. The others are averaged in, and the mean is unsound if they are the majority.", "By our own rule, a cell is partly crystallised if its cations' strongest Bragg peak is over half a perfect crystal's. Glassy ones have 0.15 to 0.4 of it, and some lie between.", "The hybrid's gaps of these glasses can miss those of real films by about 2 eV either way. Silica's is 9.9 eV against a measured 8.9 (Afanas'ev and Stesmans, 2000).", "The quick quench leaves defects in some films, such as molecules of water, or silicon with under four anions."], "this_stack": {"electron_barrier_ev": 4.48, "hole_barrier_ev": 1.767, "r2scan_gap_at_one_k_point_ev": 1.734}, "mean_of_all_stacks": {"electron_barrier_ev": 4.102, "hole_barrier_ev": 2.145, "percent_with_a_gap": 100.0}, "partly_crystallised": false, "strongest_bragg_peak_of_the_cations": 0.164, "closest_pair_across_without_hydrogen": {"atoms": "S–Be", "angstrom": 2.51}, "hydrogens_on_no_anion": 0, "oxygens_with_two_or_more_hydrogens": 0, "quench_ps": 14.7, "structure_from_learned_potential": {"lattice_angstrom": [[11.0, 0.0, 0.0], [-5.5, 9.526, 0.0], [0.0, 0.0, 23.311]], "sites_fractional": [["Mo", 0.1633, 0.6623, 0.0703], ["S", 0.8299, 0.3267, 0.0041], ["S", 0.8291, 0.3279, 0.1379], ["Mo", 0.3302, 0.9949, 0.0711], ["S", 0.9965, 0.6617, 0.0035], ["S", 0.9971, 0.6624, 0.1371], ["Mo", 0.1638, 0.1609, 0.0718], ["S", 0.8298, 0.8282, 0.0045], ["S", 0.8305, 0.8279, 0.138], ["Mo", 0.3303, 0.4933, 0.0726], ["S", 0.9973, 0.1605, 0.0049], ["S", 0.9969, 0.1611, 0.1385], ["Mo", 0.4973, 0.8281, 0.0718], ["S", 0.1625, 0.4913, 0.0066], ["S", 0.1611, 0.4962, 0.1364], ["Mo", 0.4969, 0.3277, 0.0716], ["S", 0.1637, 0.9955, 0.0044], ["S", 0.1633, 0.9942, 0.1378], ["Mo", 0.6641, 0.6615, 0.0716], ["S", 0.3301, 0.3272, 0.0053], ["S", 0.3306, 0.3271, 0.139], ["Mo", 0.8304, 0.9942, 0.0716], ["S", 0.496, 0.6601, 0.006], ["S", 0.4978, 0.6618, 0.1389], ["Mo", 0.6635, 0.1607, 0.0712], ["S", 0.3316, 0.8286, 0.0043], ["S", 0.3298, 0.8281, 0.1378], ["Mo", 0.8298, 0.4942, 0.0706], ["S", 0.4971, 0.1616, 0.0046], ["S", 0.4972, 0.161, 0.1379], ["Mo", 0.9967, 0.8287, 0.0708], ["S", 0.6626, 0.4947, 0.0044], ["S", 0.6646, 0.4953, 0.1377], ["Mo", 0.9946, 0.3255, 0.0715], ["S", 0.6638, 0.994, 0.0049], ["S", 0.664, 0.9947, 0.1384], ["O", 0.3454, 0.8098, 0.4124], ["Be", 0.9979, 0.5062, 0.5836], ["Be", 0.1812, 0.6564, 0.8492], ["Be", 0.8885, 0.3832, 0.732], ["Be", 0.7937, 0.5421, 0.4164], ["Be", 0.6879, 0.4495, 0.6945], ["O", 0.5356, 0.3035, 0.3714], ["O", 0.6235, 0.4793, 0.279], ["Be", 0.4699, 0.0735, 0.7154], ["O", 0.8264, 0.449, 0.3749], ["O", 0.5745, 0.0921, 0.4067], ["Be", 0.5669, 0.5095, 0.63], ["O", 0.3979, 0.4688, 0.3148], ["O", 0.0926, 0.2313, 0.5937], ["O", 0.5466, 0.6778, 0.7671], ["O", 0.026, 0.4143, 0.6257], ["Be", 0.6554, 0.6942, 0.4178], ["Be", 0.4533, 0.9512, 0.3846], ["O", 0.8221, 0.1832, 0.3605], ["O", 0.1787, 0.1466, 0.4976], ["O", 0.5277, 0.9011, 0.8138], ["O", 0.8098, 0.4394, 0.8364], ["O", 0.3401, 0.6789, 0.4955], ["O", 0.0893, 0.7727, 0.369], ["Be", 0.5279, 0.7426, 0.6108], ["O", 0.3737, 0.3749, 0.429], ["O", 0.2869, 0.7272, 0.3018], ["O", 0.733, 0.5765, 0.65], ["O", 0.9005, 0.9773, 0.2761], ["Be", 0.5179, 0.5268, 0.7612], ["Be", 0.5233, 0.4149, 0.4068], ["O", 0.2798, 0.5173, 0.5895], ["Be", 0.4838, 0.0916, 0.5031], ["Be", 0.0168, 0.0298, 0.4818], ["O", 0.9161, 0.0711, 0.4425], ["Be", 0.9811, 0.2424, 0.7928], ["Be", 0.7912, 0.8158, 0.3048], ["O", 0.6313, 0.4668, 0.758], ["Be", 0.2358, 0.0995, 0.5509], ["Be", 0.3456, 0.0959, 0.8057], ["Be", 0.3014, 0.1907, 0.4388], ["O", 0.3567, 0.9614, 0.3342], ["Be", 0.8459, 0.3235, 0.3893], ["O", 0.5772, 0.1004, 0.6693], ["O", 0.7591, 0.8416, 0.3717], ["O", 0.6896, 0.0389, 0.5021], ["O", 0.0448, 0.9288, 0.8094], ["O", 0.2682, 0.1651, 0.8324], ["O", 0.2789, 0.4019, 0.8697], ["O", 0.4799, 0.6832, 0.8739], ["O", 0.0824, 0.195, 0.7707], ["O", 0.6237, 0.7256, 0.2885], ["Be", 0.1971, 0.6212, 0.7471], ["O", 0.4066, 0.1936, 0.2799], ["Be", 0.9061, 0.6018, 0.8446], ["Be", 0.943, 0.2524, 0.6001], ["Be", 0.2617, 0.3714, 0.2806], ["O", 0.9026, 0.9975, 0.5373], ["O", 0.3998, 0.9083, 0.7209], ["O", 0.894, 0.2494, 0.5337], ["Be", 0.2355, 0.3833, 0.4355], ["Be", 0.8862, 0.6875, 0.6223], ["O", 0.3748, 0.1951, 0.5802], ["Be", 0.0301, 0.8201, 0.3175], ["Be", 0.8928, 0.8179, 0.7976], ["O", 0.8204, 0.8176, 0.7425], ["O", 0.8502, 0.2535, 0.7712], ["O", 0.5036, 0.6115, 0.6461], ["O", 0.7438, 0.7767, 0.4724], ["Be", 0.7832, 0.5784, 0.2816], ["O", 0.988, 0.31, 0.8544], ["Be", 0.3765, 0.8732, 0.7879], ["O", 0.9989, 0.797, 0.6652], ["Be", 0.4161, 0.8722, 0.3027], ["O", 0.1597, 0.2129, 0.285], ["Be", 0.6704, 0.7946, 0.7312], ["Be", 0.9483, 0.9321, 0.5856], ["Be", 0.5053, 0.1817, 0.4091], ["Be", 0.5502, 0.5666, 0.2891], ["Be", 0.4734, 0.3198, 0.7367], ["O", 0.5072, 0.6804, 0.3969], ["O", 0.045, 0.499, 0.7402], ["O", 0.211, 0.4658, 0.2513], ["O", 0.0655, 0.5274, 0.5233], ["O", 0.0659, 0.6984, 0.8431], ["Be", 0.9368, 0.504, 0.3265], ["Be", 0.5286, 0.2897, 0.5574], ["O", 0.9687, 0.3549, 0.4302], ["O", 0.3765, 0.3802, 0.7642], ["Be", 0.3187, 0.7993, 0.6686], ["Be", 0.0275, 0.6365, 0.4971], ["Be", 0.3388, 0.5558, 0.6535], ["Be", 0.1984, 0.5716, 0.2945], ["O", 0.5976, 0.446, 0.5676], ["O", 0.8566, 0.7704, 0.5659], ["O", 0.8926, 0.6248, 0.4674], ["O", 0.2289, 0.1826, 0.678], ["Be", 0.2197, 0.2912, 0.7252], ["Be", 0.9231, 0.8692, 0.6919], ["Be", 0.1011, 0.4278, 0.3834], ["O", 0.1173, 0.9977, 0.5918], ["Be", 0.3666, 0.2392, 0.6431], ["Be", 0.0653, 0.0515, 0.2745], ["O", 0.8273, 0.6905, 0.8426], ["O", 0.2107, 0.4061, 0.6849], ["Be", 0.1359, 0.4012, 0.8747], ["O", 0.1959, 0.5604, 0.8912], ["O", 0.8807, 0.5145, 0.2666], ["O", 0.9318, 0.9905, 0.6526], ["O", 0.1517, 0.7832, 0.4834], ["Be", 0.6017, 0.7949, 0.3449], ["Be", 0.7439, 0.5059, 0.5905], ["Be", 0.8721, 0.337, 0.8288], ["O", 0.4288, 0.9331, 0.5239], ["O", 0.1679, 0.3798, 0.4965], ["Be", 0.8708, 0.7484, 0.4916], ["Be", 0.2408, 0.5445, 0.529], ["Be", 0.7274, 0.2166, 0.6677], ["Be", 0.3928, 0.5282, 0.375], ["Be", 0.9491, 0.1979, 0.4017], ["O", 0.616, 0.8137, 0.5588], ["Be", 0.1754, 0.2018, 0.3517], ["O", 0.1314, 0.9619, 0.2886], ["O", 0.5619, 0.9209, 0.3346], ["O", 0.4561, 0.8349, 0.6268], ["O", 0.772, 0.367, 0.6906], ["Be", 0.5684, 0.9063, 0.5263], ["Be", 0.3486, 0.3296, 0.8336], ["Be", 0.6701, 0.0698, 0.3642], ["Be", 0.131, 0.884, 0.6285], ["Be", 0.3688, 0.678, 0.4295], ["O", 0.8728, 0.7319, 0.2994], ["Be", 0.7273, 0.1816, 0.5276], ["O", 0.1142, 0.2793, 0.3855], ["O", 0.2942, 0.9401, 0.8177], ["Be", 0.0727, 0.8111, 0.4329], ["O", 0.6597, 0.555, 0.4091], ["Be", 0.7522, 0.8252, 0.5361], ["Be", 0.1137, 0.4814, 0.6832], ["Be", 0.0989, 0.1138, 0.6369], ["Be", 0.1221, 0.0955, 0.8048], ["O", 0.6712, 0.9156, 0.6961], ["O", 0.9034, 0.568, 0.5871], ["O", 0.2556, 0.6413, 0.6852], ["Be", 0.809, 0.0242, 0.6654], ["Be", 0.3015, 0.7983, 0.4806], ["Be", 0.5283, 0.3306, 0.3071], ["O", 0.8258, 0.1622, 0.6433], ["O", 0.6109, 0.2153, 0.5365], ["O", 0.2919, 0.7, 0.7983], ["O", 0.0639, 0.4875, 0.3301], ["Be", 0.1353, 0.8598, 0.8264], ["Be", 0.3345, 0.5551, 0.8846], ["O", 0.531, 0.3882, 0.8561], ["Be", 0.1648, 0.385, 0.6188], ["O", 0.4502, 0.1714, 0.7557], ["O", 0.2508, 0.8573, 0.6223], ["O", 0.9894, 0.8889, 0.4518], ["Be", 0.8484, 0.9013, 0.4262], ["Be", 0.6616, 0.4215, 0.8174], ["O", 0.5043, 0.3576, 0.6699], ["Be", 0.0141, 0.3769, 0.4945], ["Be", 0.4772, 0.7374, 0.8094], ["Be", 0.5477, 0.944, 0.6778], ["Be", 0.1525, 0.2568, 0.5311], ["Be", 0.8468, 0.0826, 0.5033], ["Be", 0.24, 0.7965, 0.357], ["O", 0.2596, 0.5251, 0.4019], ["O", 0.4102, 0.1477, 0.4631], ["Be", 0.282, 0.057, 0.3212], ["Be", 0.3755, 0.8846, 0.5859], ["O", 0.2405, 0.1222, 0.378], ["H", 0.9446, 0.5588, 0.2353], ["H", 0.3838, 0.1887, 0.24], ["H", 0.8664, 0.042, 0.2805], ["H", 0.1175, 0.4032, 0.2375], ["H", 0.5056, 0.7606, 0.8996], ["H", 0.5346, 0.3726, 0.8964], ["H", 0.6116, 0.9726, 0.7958], ["H", 0.7282, 0.6491, 0.8495]]}, "structure_after_r2scan": {"lattice_angstrom": [[11.0, 0.0, 0.0], [-5.5, 9.526, 0.0], [0.0, 0.0, 23.311]], "sites_fractional": [["Mo", 0.0599, 0.5765, 0.0657], ["S", 0.7251, 0.2417, 0.9988], ["S", 0.7254, 0.2427, 0.1334], ["Mo", 0.2256, 0.9094, 0.067], ["S", 0.8932, 0.5765, 0.9986], ["S", 0.8928, 0.5768, 0.132], ["Mo", 0.0591, 0.0758, 0.0667], ["S", 0.7263, 0.7431, 0.9989], ["S", 0.7269, 0.7426, 0.1336], ["Mo", 0.2253, 0.4081, 0.0668], ["S", 0.8923, 0.075, 0.9993], ["S", 0.8918, 0.0756, 0.1335], ["Mo", 0.3921, 0.7428, 0.0667], ["S", 0.0581, 0.4074, 0.9998], ["S", 0.0567, 0.4079, 0.1325], ["Mo", 0.3921, 0.2423, 0.0666], ["S", 0.0603, 0.9104, 0.9992], ["S", 0.0582, 0.9088, 0.1337], ["Mo", 0.5607, 0.5765, 0.0663], ["S", 0.2253, 0.2418, 0.9995], ["S", 0.2258, 0.2422, 0.1339], ["Mo", 0.7258, 0.9086, 0.0666], ["S", 0.392, 0.5748, 0.0008], ["S", 0.3942, 0.5761, 0.1332], ["Mo", 0.559, 0.0762, 0.0664], ["S", 0.2266, 0.7447, 0.9997], ["S", 0.2252, 0.7419, 0.1339], ["Mo", 0.7262, 0.4087, 0.0659], ["S", 0.3919, 0.0758, 0.9995], ["S", 0.3926, 0.076, 0.1338], ["Mo", 0.8929, 0.7436, 0.0658], ["S", 0.5589, 0.4086, 0.9997], ["S", 0.5602, 0.4093, 0.1333], ["Mo", 0.8908, 0.2411, 0.0661], ["S", 0.559, 0.9092, 0.9997], ["S", 0.5592, 0.9095, 0.1337], ["O", 0.3696, 0.8314, 0.4132], ["Be", 0.0174, 0.523, 0.5846], ["Be", 0.2017, 0.6701, 0.8546], ["Be", 0.9084, 0.3964, 0.7338], ["Be", 0.8111, 0.5569, 0.4169], ["Be", 0.7098, 0.4658, 0.6957], ["O", 0.5549, 0.3216, 0.3727], ["O", 0.644, 0.4979, 0.2797], ["Be", 0.4891, 0.0874, 0.7185], ["O", 0.8471, 0.466, 0.375], ["O", 0.6013, 0.114, 0.4049], ["Be", 0.5856, 0.5254, 0.6319], ["O", 0.4139, 0.4965, 0.3103], ["O", 0.1131, 0.2489, 0.5942], ["O", 0.5678, 0.6935, 0.7707], ["O", 0.0458, 0.431, 0.6271], ["Be", 0.6761, 0.7124, 0.4174], ["Be", 0.478, 0.9726, 0.3846], ["O", 0.8482, 0.2035, 0.3595], ["O", 0.1966, 0.1611, 0.499], ["O", 0.5479, 0.9139, 0.8182], ["O", 0.8307, 0.4544, 0.8378], ["O", 0.3616, 0.6974, 0.4963], ["O", 0.1147, 0.7963, 0.3686], ["Be", 0.5492, 0.7592, 0.6135], ["O", 0.392, 0.3791, 0.4347], ["O", 0.3128, 0.7452, 0.3015], ["O", 0.7522, 0.5923, 0.6516], ["O", 0.9248, 0.9963, 0.2741], ["Be", 0.538, 0.5423, 0.7624], ["Be", 0.5391, 0.4309, 0.409], ["O", 0.3003, 0.5357, 0.5911], ["Be", 0.5003, 0.1067, 0.5055], ["Be", 0.0368, 0.0461, 0.4829], ["O", 0.9376, 0.0898, 0.4431], ["Be", 0.0018, 0.2566, 0.7949], ["Be", 0.8167, 0.8348, 0.3036], ["O", 0.6518, 0.4826, 0.7591], ["Be", 0.2544, 0.1144, 0.5516], ["Be", 0.3668, 0.111, 0.8091], ["Be", 0.3208, 0.2046, 0.4392], ["O", 0.3808, 0.9802, 0.3337], ["Be", 0.8673, 0.3406, 0.3902], ["O", 0.5947, 0.1149, 0.6716], ["O", 0.7849, 0.8615, 0.3706], ["O", 0.7086, 0.055, 0.5032], ["O", 0.0673, 0.9433, 0.8117], ["O", 0.2891, 0.1805, 0.835], ["O", 0.3018, 0.4185, 0.8731], ["O", 0.5021, 0.6985, 0.8794], ["O", 0.1031, 0.2094, 0.7728], ["O", 0.6488, 0.7464, 0.2869], ["Be", 0.2177, 0.6332, 0.7509], ["O", 0.4325, 0.2127, 0.28], ["Be", 0.9265, 0.6169, 0.8471], ["Be", 0.962, 0.2687, 0.6007], ["Be", 0.2759, 0.3938, 0.2771], ["O", 0.9215, 0.0135, 0.538], ["O", 0.4203, 0.9224, 0.725], ["O", 0.9141, 0.2671, 0.534], ["Be", 0.2644, 0.4033, 0.4362], ["Be", 0.9058, 0.7031, 0.624], ["O", 0.3945, 0.2096, 0.5808], ["Be", 0.0553, 0.8407, 0.3161], ["Be", 0.9147, 0.8338, 0.7995], ["O", 0.8417, 0.8365, 0.7449], ["O", 0.8703, 0.2667, 0.7731], ["O", 0.5237, 0.6276, 0.649], ["O", 0.7628, 0.7949, 0.4723], ["Be", 0.8046, 0.595, 0.2822], ["O", 0.0114, 0.3282, 0.8559], ["Be", 0.3963, 0.8862, 0.792], ["O", 0.0172, 0.8139, 0.6668], ["Be", 0.4413, 0.8921, 0.3025], ["O", 0.1832, 0.2345, 0.2837], ["Be", 0.6908, 0.8117, 0.7342], ["Be", 0.9668, 0.9472, 0.5861], ["Be", 0.5276, 0.1991, 0.4098], ["Be", 0.5718, 0.5873, 0.2873], ["Be", 0.4931, 0.3341, 0.7382], ["O", 0.5311, 0.7064, 0.3946], ["O", 0.0646, 0.5123, 0.7429], ["O", 0.2233, 0.4865, 0.2453], ["O", 0.0856, 0.5451, 0.5243], ["O", 0.0869, 0.7134, 0.8484], ["Be", 0.9567, 0.5174, 0.3265], ["Be", 0.5482, 0.3086, 0.5581], ["O", 0.9918, 0.3744, 0.4304], ["O", 0.3963, 0.3954, 0.7657], ["Be", 0.3384, 0.8144, 0.672], ["Be", 0.0469, 0.6528, 0.4969], ["Be", 0.3591, 0.5719, 0.6553], ["Be", 0.2161, 0.5917, 0.2914], ["O", 0.615, 0.4647, 0.5685], ["O", 0.8751, 0.7855, 0.5664], ["O", 0.9092, 0.6382, 0.4685], ["O", 0.2477, 0.1964, 0.6792], ["Be", 0.2396, 0.3058, 0.7262], ["Be", 0.9423, 0.8869, 0.6934], ["Be", 0.1252, 0.4469, 0.3837], ["O", 0.1363, 0.0131, 0.5928], ["Be", 0.3855, 0.2529, 0.644], ["Be", 0.09, 0.0719, 0.2735], ["O", 0.8479, 0.7057, 0.8436], ["O", 0.2301, 0.421, 0.6862], ["Be", 0.1591, 0.4183, 0.8772], ["O", 0.2168, 0.5748, 0.898], ["O", 0.899, 0.5266, 0.2667], ["O", 0.9506, 0.0072, 0.6537], ["O", 0.1715, 0.8, 0.4834], ["Be", 0.6301, 0.8198, 0.3432], ["Be", 0.7626, 0.5259, 0.5902], ["Be", 0.893, 0.3521, 0.8303], ["O", 0.4482, 0.9497, 0.527], ["O", 0.1906, 0.3987, 0.4967], ["Be", 0.8888, 0.7632, 0.4922], ["Be", 0.2634, 0.5622, 0.53], ["Be", 0.7452, 0.2313, 0.6688], ["Be", 0.4127, 0.5713, 0.3655], ["Be", 0.9735, 0.2168, 0.4018], ["O", 0.6363, 0.831, 0.5612], ["Be", 0.2004, 0.2237, 0.3509], ["O", 0.1565, 0.9816, 0.2859], ["O", 0.5888, 0.9428, 0.3325], ["O", 0.4754, 0.8499, 0.6297], ["O", 0.7918, 0.3816, 0.6928], ["Be", 0.5883, 0.9231, 0.5284], ["Be", 0.3691, 0.3458, 0.8351], ["Be", 0.6956, 0.0913, 0.3623], ["Be", 0.1507, 0.9012, 0.6307], ["Be", 0.392, 0.699, 0.4309], ["O", 0.8976, 0.7497, 0.2978], ["Be", 0.7469, 0.1995, 0.5275], ["O", 0.1388, 0.2999, 0.3851], ["O", 0.3162, 0.9552, 0.8224], ["Be", 0.0969, 0.833, 0.4327], ["O", 0.6774, 0.5718, 0.4095], ["Be", 0.7707, 0.842, 0.5366], ["Be", 0.1337, 0.4978, 0.685], ["Be", 0.1184, 0.1304, 0.6375], ["Be", 0.1433, 0.1103, 0.8068], ["O", 0.6913, 0.9322, 0.6986], ["O", 0.9221, 0.5839, 0.5884], ["O", 0.2759, 0.657, 0.6888], ["Be", 0.8281, 0.0404, 0.6667], ["Be", 0.3223, 0.817, 0.4817], ["Be", 0.5527, 0.3486, 0.3083], ["O", 0.8435, 0.1774, 0.6436], ["O", 0.6303, 0.234, 0.536], ["O", 0.3104, 0.7116, 0.803], ["O", 0.088, 0.5078, 0.3303], ["Be", 0.1568, 0.8745, 0.8304], ["Be", 0.3577, 0.5694, 0.8943], ["O", 0.5526, 0.4051, 0.8567], ["Be", 0.185, 0.402, 0.6199], ["O", 0.471, 0.1866, 0.7588], ["O", 0.2709, 0.8742, 0.6259], ["O", 0.0095, 0.9054, 0.4524], ["Be", 0.8706, 0.9201, 0.4261], ["Be", 0.6826, 0.4365, 0.8181], ["O", 0.5221, 0.3717, 0.6713], ["Be", 0.0362, 0.3954, 0.4949], ["Be", 0.4982, 0.7499, 0.8141], ["Be", 0.5676, 0.9593, 0.6804], ["Be", 0.1747, 0.2752, 0.5315], ["Be", 0.8666, 0.0994, 0.5039], ["Be", 0.2646, 0.8178, 0.3574], ["O", 0.2849, 0.5457, 0.4023], ["O", 0.4257, 0.1532, 0.4622], ["Be", 0.3048, 0.0755, 0.3209], ["Be", 0.3955, 0.9013, 0.5891], ["O", 0.2595, 0.1384, 0.3768], ["H", 0.9627, 0.5711, 0.2353], ["H", 0.4089, 0.2092, 0.2402], ["H", 0.8907, 0.0607, 0.2802], ["H", 0.1292, 0.4244, 0.2316], ["H", 0.5301, 0.78, 0.9032], ["H", 0.5561, 0.3913, 0.8974], ["H", 0.6303, 0.9831, 0.7984], ["H", 0.7475, 0.6632, 0.8476]]}, "definitions": "The barrier for holes is the channel's valence edge less the insulator's, and that for electrons is the insulator's conduction edge less the channel's. By our own rule, the glass's valence edge passes over one filled level for every 20 anions, which in oxides usually puts it 0.2 to 0.7 eV under the highest, and with nitrogen can put it further. Its conduction edge passes over up to as many empty levels that are spread over fewer than ten atoms.", "run_times": ["r²SCAN and HSE06 on the channel in our DFT code, 2 runs (3 to 12 atoms): 8 to 30 s each on 16 vCPUs (AMD EPYC, Intel Xeon).", "melt, quench and vibrations of the glass with PET-MAD, 6 runs (152 atoms): 3,662 to 5,825 s each on 4 vCPUs (AMD EPYC).", "r²SCAN relaxation of the glass in our DFT code, 6 runs (152 atoms): 61 to 230 s each on 16 vCPUs (AMD EPYC, Intel Xeon).", "levels of the glass in our DFT code, once with HSE06 and twice with dielectric-dependent PBE0, 6 runs (152 atoms): 126 to 235 s each on 16 vCPUs (AMD EPYC, Intel Xeon).", "melt and quench of the film with PET-MAD, 16 runs (180 atoms): 1,250 to 4,261 s each on 4 vCPUs (AMD EPYC, Intel Xeon).", "relaxation of the sheet on the film with PET-MAD and D3, 16 runs (216 atoms): 590 to 1,308 s each on 4 vCPUs (AMD EPYC, Intel Xeon).", "r²SCAN+rVV10 relaxation of the stack in our DFT code, 16 runs (216 atoms): 37 to 129 s each on 16 vCPUs (AMD EPYC, Intel Xeon)."]}